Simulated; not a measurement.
{"title": "Selective deposition: Hf(NMe₂)₄ [tetrakis(dimethylamido)hafnium] on a layer of the inhibitor C₆H₆ [benzene] on bare W(110)", "layer": {"each_molecule_binds_by": "C₆H₆ → C₆H₅* + ½ H₂", "molecules_in_the_full_cell": 4, "molecules_per_nm2": 2.7, "note": "The layer is taken as given here, whether or not it would form and last at a process's temperature."}, "notation": "A star marks what is bound to the surface, and an inhibitor's group is written as its formula in square brackets.", "series": [{"series": "Selective deposition: Hf(NMe₂)₄ [tetrakis(dimethylamido)hafnium] on a layer of C₆H₆ [benzene] on each surface", "what_changes": "the surface"}, {"series": "Selective deposition: each precursor on a layer of C₆H₆ [benzene] on bare W(110)", "what_changes": "the precursor"}, {"series": "Selective deposition: Hf(NMe₂)₄ [tetrakis(dimethylamido)hafnium] on a layer of each inhibitor on bare W(110)", "what_changes": "the inhibitor"}], "method": {"slab": "The slab was cut from the bulk crystal, with 4 atomic layers. The lowest 2 are held at the bulk's places. Its pattern was then repeated in a wider cell. Learned potentials proposed the layer's packing. For this record DFT relaxed all but the 42 held atoms of the slab's 128 (W₈₄C₂₄H₂₀), in a periodic cell of 12.94 by 12.94 Å at 118° (1.48 nm²) that is 30 Å high. Those atoms and that height are the full layer's.", "dft": "Plane-wave PAW DFT, with a cutoff of 510 eV (around which the plane waves fade out), a 2×2 mesh of k-points shifted from Γ by 0.5 and 0.5 of a step, Gaussian smearing of 0.2 eV and a dipole correction. Each gas is one molecule in a box, at the same cutoff. Structures were converged on r²SCAN+rVV10's own forces, to 0.05 eV/Å, or at worst 0.1, unless a doubt says otherwise, by our optimiser, in which a learned potential only chooses the next point. Each energy is then a single point with a search for lower electronic states, magnetic ones included. The values in optB88-vdW and rev-vdW-DF2 are such single points on r²SCAN+rVV10's structures, and not those methods' own minima or saddles.", "search": "The structures were proposed by the potential PET-MAD (PET-MAD-S 1.6, learned from r²SCAN without spin), with D3(BJ) added. For binding, the whole precursor was dropped on the layer from up to 32 starts, and the lowest were briefly annealed with the layer. A reaction's own start counts as bound too, unless the potential's way in to it has a hump that would hinder it. A lower start behind such a hump is noted, or listed as a reaction if it binds by over 1.8 eV. Each search's energies count from the lowest, in DFT, of a few forms of the layer alone, among them any lower one that it had itself made. These reactions were searched, unless a note says otherwise: the sort that is fastest on the clean face and up to two others, at the roomiest places that the layer leaves, and the likeliest of a few sorts of attack on the inhibitor. For each, the precursor was lowered into the layer from up to 32 starts, held with its bonds half made, and annealed. The lowest structures were climbed to saddles, or scanned along those bonds. Where the top was low, the precursor was also drawn back out by stages, to look for a higher point on its way in. DFT then converged the best path's top and its products, but didn't follow the path between them. A saddle has a negative curvature in DFT along the reacting bonds, and may have soft unstable motions besides. Where none was reached, the top is a structure that springs held, without the springs' energy, which can lie above or below the true saddle. Where the way in has a top too, the values are for the one whose free energy at 500 K is estimated to be higher, and each rate takes whichever is higher by its own method and temperature. A second learned potential also annealed some of the best structures, and its structure is used where DFT found that clearly lower. A lower pose or path, or another reaction altogether, may exist.", "states": "All of these are r²SCAN+rVV10's, unless a key names another method. An atom's number is its place in the cell, and a bonded neighbour is any atom within about 1.3 times the sum of the covalent radii, which at a saddle can be a mere contact. Energies count from the surface before the step, with any arriving gas far away. Atoms' moments are Hirshfeld's. The dipole is the whole cell's, and is positive where its positive end is on top. The room above a site is the mean distance to the inhibitors' nearest heavy atom from points 1.5, 3 and 4.5 Å above it, each counted up to 6 Å. Positions are those of the precursor and the atoms that hold it, with the vacuum along +z.", "rates": "Rates are by transition-state theory, from each named method's energies on r²SCAN+rVV10's structures, with a value for each temperature. The spread is the range of the methods' logarithms. rev-vdW-DF2 and optB88-vdW are close kin, so their agreement shows little. Gases are ideal, with their translation, rigid rotation, symmetry number and spin. Estimated vibrations come from a rule of ours, which turns a gas's rigid motions into soft vibrations and is fitted to calculated ones, so their prefactors are only typical ones. On 919 calculated states, most of them outside that fit, it misses the free energy's thermal part by 12% on average (about 13-fold in a rate at 280 °C), and by far more with bulky ligands, so it's shifted to match a like calculated state where there is one. For a bulky precursor that is bonded or reacting on an insulator's layer, that shift instead comes from fits of ours to how tightly its structure is held, made on about 4,000 calculated states. With each face left out in turn, they miss those states' thermal part by 5% on average (about threefold in a rate at 250 °C). They're less sure in the most crowded states, and at a top that is no saddle. On a conductor's layer the same fits are used, and are less sure, since they were made on insulators. They're corrected there by half of their mean miss on the clean face, for that precursor or else for others. Every site is taken to cover 0.2 nm², to match the calculated one, to ignore its neighbours and to trap each molecule that strikes it while it's empty. Desorption follows from that by detailed balance. “At once” marks a constant over kT/h, about 10¹³ s⁻¹, where this theory fails and no spread is given. A reaction's rate is how fast an unreacted site is converted for good, if that were its only reaction. A product can fall back until its by-product leaves, or until a further step uses it up, which is assumed to take a second. Only the time that a site spends unreacted is counted, so a rate can exceed that step's. An H atom that splits off an arriving molecule on a metal is assumed not to return. The rate includes the wait for a molecule, so it can't exceed the collisions, and methods that all reach that limit may still differ on the barrier. Tunnelling, other conformers and a weakly bound molecule's free gliding are left out, so the spread isn't the whole error. These are single steps on an ideal face, and not rates of growth."}, "known_errors": ["This method's transition states missed our check against measurements: r²SCAN+rVV10 put 18 of 19, mostly of small molecules on silicon and metals, lower against the gas than experiments do, and was off by 0.38 eV on average (76% of their mean size, or 3.7 decades in a rate at 250 °C), and rev-vdW-DF2 by 0.30 eV (59%). A second check judged r²SCAN+rVV10's mean errors by pass marks that we fixed beforehand. Its measurements are mostly of small molecules, and its desorptions mostly of weakly bound ones, near 200 K. The 55 free-energy barriers to desorption from metals were 22% off, mostly too high, which passes, but is no better than guessing one value for all (rev-vdW-DF2 was 30% off, mostly too low, and misses). Without Au and Ag r²SCAN+rVV10's error is 32%, which would miss. The 31 on bare oxides and graphite were 18% off, which passes (rev-vdW-DF2 was 29% off, and misses). The 20 prefactors of desorption were 1.5 decades off, mostly too high, which only just passes, but is no better than guessing one value for all. The 16 free-energy barriers to a first reaction on metals were 26% off, mostly too low, which misses (rev-vdW-DF2 was 26% off, mostly too low, and misses). The 14 free-energy barriers to a layer's decomposition on metals were 51% off, mostly too high, which misses, and is no better than guessing one value for all (rev-vdW-DF2 was 50% off, and misses). The worst was four times too high, in a perfect layer that left its fragments no free site, and 3 more layers gave no value. The 10 chances that a precursor reacts at a collision were 4.2 decades off, too high in 8, which misses, and is no better than guessing one value for all (rev-vdW-DF2 was 4.0 decades off, too high in 8, and misses). About half of those references are our estimates from the dose that saturates a face, whereas the calculation is for its best site. The 12 chances that H₂ or CH₄ reacts at a collision with a metal were 1.6 decades off, too high in 12, which passes (rev-vdW-DF2 was 1.0 decades off, too high in 10, and passes). The 43 full layers' densities were 27% off, which misses. On metals the outcome was right for 42 of 43 molecules that react on heating, and 18 of 27 that leave whole, which misses. Another 5 of its slowest cases hadn't ended. No rate was checked for a precursor of Mo, Ru or Hf, on a native oxide, or for any precursor on a layer.", "The layer is one packing in a small periodic cell, on an ideal slab, and a missing molecule repeats in every cell. A real layer has a range of gaps, and boundaries and dirt, and can spread aside to make room. A co-reactant can also change it, as by hydrolysing a silane's remaining ligands. So these numbers don't say whether a real film grows. No barrier in a layer has been checked against a measurement.", "Forty cases on layers were searched again, from another seed and with twice the effort. In r²SCAN+rVV10, 76 bound states moved by 0.06 eV on average (5% of the binding), and three were lower by 0.2 to 0.9 eV. 126 reactions' tops moved by 0.15 eV (13% of their mean distance from the gas's level): 12 were lower by 0.2 to 1.3 eV, and 14 higher by 0.2 to 1.0. So the fastest rate at 250 °C moved over a hundredfold on 17 of 75 faces. Both searches share their potentials and their rules for sites, and can miss the same path.", "Outside the rates, energies are electronic ones, extrapolated to no smearing, with no zero-point, thermal or entropy terms and no spin–orbit coupling. They hold for this slab and coverage, and the slab's size wasn't varied for this case.", "These are calculated steps on ideal slabs, and no forecast of whether or where a film grows, even where the methods agree. A rule that we built on such steps called 22 of 50 published cases of selective deposition rightly (44%), where always saying “no selectivity” gets 25."], "on_the_full_layer": {"the_layer_alone": {"room_above_the_roomiest_site_Å": 2.8, "work_function_eV": 3.51, "dipole_e_Å": 1.27}, "binding": {"value": {"quantity": "adsorption energy of the whole precursor, which is negative where it binds", "eV": {"r²SCAN+rVV10": -0.96, "optB88-vdW": -1.08, "rev-vdW-DF2": -0.79}, "agreement": "The slab's 3 methods with dispersion agree on the sign, and span 0.29 eV, or 30% of r²SCAN+rVV10's value."}, "held_by": "no bond or hydrogen bond, going by distances", "shortest_distances_Å": {"its Hf to an inhibitor's C": 3.66}, "height_of_its_Hf_above_the_undisturbed_layer's_highest_heavy_atom_Å": 3.4, "bader_charge_of_the_bound_molecule_e": 0.01}, "reactions": [{"sort": "scission of one of its C–H bonds", "equation": "Hf(NMe₂)₄ → C₈H₂₃HfN₄* + H*, by C–H scission", "outcome": "DFT converged a saddle, which in the learned potential leads from the whole precursor to the products. On the way in between the inhibitors, the potential found no hump that lay above both its own top of the reaction and a level 1.1 eV under the gas.", "doubts": ["Some of these results are doubtful; see the notes after them."], "values": [{"quantity": "energy of the saddle, from the layer and the gas apart", "eV": {"r²SCAN+rVV10": 0.68, "optB88-vdW": 0.48, "rev-vdW-DF2": 0.74}, "agreement": "The slab's 3 methods with dispersion agree on the sign, and span 0.26 eV, or 38% of r²SCAN+rVV10's value."}, {"quantity": "barrier, from the bound precursor to the saddle", "eV": {"r²SCAN+rVV10": 1.64, "optB88-vdW": 1.56, "rev-vdW-DF2": 1.54}, "agreement": "The slab's 3 methods with dispersion span 0.10 eV, or 6% of r²SCAN+rVV10's value."}, {"quantity": "that top less the same reaction's on the clean face, each from its own reactants apart, in its own cell and at its own best site, which needn't be the same one", "eV": {"r²SCAN+rVV10": 4.3, "optB88-vdW": 3.4, "rev-vdW-DF2": 3.78}, "agreement": "The slab's 3 methods with dispersion agree on the sign, and span 0.90 eV, or 21% of r²SCAN+rVV10's value."}, {"quantity": "reaction energy with all the products on the surface, from the layer and the gas apart", "eV": {"r²SCAN+rVV10": 0.13, "optB88-vdW": 0.07, "rev-vdW-DF2": 0.3}, "agreement": "The slab's 3 methods with dispersion agree on the sign, and span 0.23 eV, or 177% of r²SCAN+rVV10's value."}], "states": [{"state": "the reaction's top", "energy_eV": 0.68, "lengths_Å": {"C130–H134": 2.36, "H134–W78": 1.79, "C130–W78": 3.94}, "height_of_its_Hf_above_the_undisturbed_layer's_highest_heavy_atom_Å": 2.8, "bonded_neighbours_Å": {"W78": "H134 1.79, 10 W at 2.68 to 3.16", "C130": "H135 1.08, H133 1.09, N131 1.30", "H134": "W78 1.79"}, "bader_charges_e": {"W78": 0.21, "C130": 0.65, "H134": -0.4}, "work_function_eV": 2.66, "dipole_e_Å": 1.96}, {"state": "the products on the surface", "energy_eV": 0.13, "lengths_Å": {"C130–H134": 3.89, "H134–W78": 1.86, "C130–W78": 4.69}, "height_of_its_Hf_above_the_undisturbed_layer's_highest_heavy_atom_Å": 3.8, "bonded_neighbours_Å": {"W78": "H134 1.86, 10 W at 2.64 to 3.13", "C130": "H135 1.08, H133 1.09, N131 1.34", "H134": "W74 1.85, W78 1.86"}, "bader_charges_e": {"W78": 0.18, "C130": 0.44, "H134": -0.47}, "moments_muB": {"cell": 0.7, "W78": -0.02, "C130": 0.39, "H134": 0.0}, "work_function_eV": 2.82, "dipole_e_Å": 1.83}], "positions_Å": {"the reaction's top": "W78 -3.08 7.11 12.67; Hf129 -5.31 8.83 17.84; C130 -3.04 7.17 16.61; N131 -4.09 7.01 17.35; C132 -4.36 5.70 17.91; H133 -2.31 6.37 16.49; H134 -3.47 6.63 14.35; H135 -2.83 8.13 16.17; H136 -5.25 5.27 17.45; H137 -4.54 5.79 18.98; H138 -3.53 5.01 17.73; C139 -5.19 11.64 17.10; N140 -4.33 10.57 17.59; C141 -3.01 11.05 17.94; H142 -4.81 12.08 16.17; H143 -6.19 11.27 16.87; H144 -5.29 12.44 17.85; H145 -2.36 10.22 18.23; H146 -3.04 11.76 18.77; H147 -2.54 11.56 17.09; C148 -7.84 7.55 18.14; N149 -7.31 8.89 18.06; C150 -8.32 9.89 18.30; H151 -7.06 6.80 17.96; H152 -8.62 7.37 17.40; H153 -8.26 7.32 19.13; H154 -7.90 10.90 18.21; H155 -9.14 9.81 17.57; H156 -8.76 9.79 19.30; C157 -5.79 8.26 20.91; N158 -4.90 8.38 19.78; C159 -3.52 8.25 20.21; H160 -6.83 8.41 20.60; H161 -5.71 7.28 21.40; H162 -5.56 9.01 21.68; H163 -3.34 7.28 20.72; H164 -2.83 8.30 19.37; H165 -3.24 9.04 20.92"}, "notes_on_the_results": {"doubts": ["Its product has a HfC₈H₂₃N₄ with no bond to the face or the layer. Whether that would stay wasn't calculated."]}}, {"sort": "scission of its Hf–NMe₂ bond", "equation": "Hf(NMe₂)₄ → Hf(NMe₂)₃* + NMe₂*"}], "not_searched": ["No attack on the inhibitor was searched, since none of the usual sorts suits it and this precursor."], "rates": {"celsius": [150, 250, 350], "gas_pressure_Pa": 10, "log10_collisions_with_a_site_per_second": [4.1, 4.1, 4.0], "the_whole_molecule": {"vibrations": "estimated", "entropy_of_adsorption_J_per_mol_K_at_250_C_and_1_bar": -215, "desorption": {"log10_prefactor_per_second_at_250_C": 19.1, "arrhenius_activation_energy_eV_at_250_C": {"r²SCAN+rVV10": 0.85, "rev-vdW-DF2": 0.68, "optB88-vdW": 0.97}, "log10_rate_constant_per_second": {"r²SCAN+rVV10": [9.0, 10.9, 12.2], "rev-vdW-DF2": [11.0, 12.6, "at once"], "optB88-vdW": [7.5, 9.8, 11.2], "spread": [3.5, 2.8, null]}}, "log10_share_of_sites_taken_if_it_did_not_react": {"r²SCAN+rVV10": [-4.9, -6.9, -8.2], "rev-vdW-DF2": [-6.9, -8.5, -9.5], "optB88-vdW": [-3.4, -5.7, -7.2], "spread": [3.5, 2.8, 2.3]}}, "reactions": [{"equation": "Hf(NMe₂)₄ → C₈H₂₃HfN₄* + H*, by C–H scission", "note": "By r²SCAN+rVV10 at 150 °C its H could return within a second, so its rate holds only if that H is carried off.", "vibrations": "estimated", "over_its_transition_state_from_the_bound_molecule": {"log10_prefactor_per_second_at_250_C": 11.3, "arrhenius_activation_energy_eV_at_250_C": {"r²SCAN+rVV10": 1.46, "rev-vdW-DF2": 1.35, "optB88-vdW": 1.37}, "log10_rate_constant_per_second": {"r²SCAN+rVV10": [-6.1, -2.8, -0.5], "rev-vdW-DF2": [-4.8, -1.8, 0.3], "optB88-vdW": [-5.1, -2.0, 0.2], "spread": [1.3, 1.0, 0.8]}}, "log10_reverse_rate_constant_per_second": {"r²SCAN+rVV10": [4.7, 6.0, 6.9], "rev-vdW-DF2": [5.9, 7.0, 7.7], "optB88-vdW": [6.3, 7.3, 8.0], "spread": [1.6, 1.3, 1.1]}, "log10_chance_that_a_colliding_molecule_reacts_before_it_leaves": {"r²SCAN+rVV10": [-15.1, -13.7, -12.7], "rev-vdW-DF2": [-15.8, -14.3, -13.3], "optB88-vdW": [-12.6, -11.7, -11.1], "spread": [3.2, 2.6, 2.2]}, "log10_rate_per_site_per_second_if_it_were_the_only_reaction": {"r²SCAN+rVV10": [-10.9, -9.6, -8.7], "rev-vdW-DF2": [-11.7, -10.2, -9.2], "optB88-vdW": [-8.5, -7.6, -7.0], "spread": [3.2, 2.6, 2.2]}}, {"equation": "Hf(NMe₂)₄ → Hf(NMe₂)₃* + NMe₂*"}]}}, "on_the_layer_with_one_molecule_missing": {"the_layer_alone": {"room_above_the_roomiest_site_Å": 4.7, "work_function_eV": 3.68, "dipole_e_Å": 1.12}, "binding": {"value": {"quantity": "adsorption energy of the whole precursor, which is negative where it binds", "eV": {"r²SCAN+rVV10": -1.32, "optB88-vdW": -1.09, "rev-vdW-DF2": -0.9}, "agreement": "The slab's 3 methods with dispersion agree on the sign, and span 0.42 eV, or 32% of r²SCAN+rVV10's value."}, "held_by": "bonding of its N to the face's W", "shortest_distances_Å": {"its N to the face's W": 2.27}, "height_of_its_Hf_above_the_undisturbed_layer's_highest_heavy_atom_Å": 1.2, "bader_charge_of_the_bound_molecule_e": -0.09}, "reactions": [{"sort": "scission of one of its C–H bonds", "equation": "Hf(NMe₂)₄ → C₈H₂₃HfN₄* + H*, by C–H scission", "outcome": "DFT converged a saddle, which in the learned potential leads from the whole precursor to the products. On the way in between the inhibitors, the potential found no hump that lay above both its own top of the reaction and a level 1.1 eV under the gas.", "values": [{"quantity": "energy of the saddle, from the layer and the gas apart", "eV": {"r²SCAN+rVV10": -0.69, "optB88-vdW": -0.6, "rev-vdW-DF2": -0.39}, "agreement": "The slab's 3 methods with dispersion agree on the sign, and span 0.30 eV, or 43% of r²SCAN+rVV10's value."}, {"quantity": "barrier, from the bound precursor to the saddle", "eV": {"r²SCAN+rVV10": 0.63, "optB88-vdW": 0.49, "rev-vdW-DF2": 0.51}, "agreement": "The slab's 3 methods with dispersion span 0.14 eV, or 22% of r²SCAN+rVV10's value."}, {"quantity": "that top less the same reaction's on the clean face, each from its own reactants apart, in its own cell and at its own best site, which needn't be the same one", "eV": {"r²SCAN+rVV10": 2.93, "optB88-vdW": 2.32, "rev-vdW-DF2": 2.65}, "agreement": "The slab's 3 methods with dispersion agree on the sign, and span 0.61 eV, or 21% of r²SCAN+rVV10's value."}, {"quantity": "reaction energy with all the products on the surface, from the layer and the gas apart", "eV": {"r²SCAN+rVV10": -1.97, "optB88-vdW": -1.82, "rev-vdW-DF2": -1.6}, "agreement": "The slab's 3 methods with dispersion agree on the sign, and span 0.37 eV, or 19% of r²SCAN+rVV10's value."}], "states": [{"state": "the reaction's top", "energy_eV": -0.69, "lengths_Å": {"C148–H154": 1.43, "H154–W70": 1.82, "C148–W70": 2.4}, "height_of_its_Hf_above_the_undisturbed_layer's_highest_heavy_atom_Å": 1.5, "bonded_neighbours_Å": {"W70": "H154 1.82, C148 2.40, 10 W at 2.67 to 3.17", "C148": "H153 1.09, H152 1.10, N147 1.46, W70 2.40", "H154": "W70 1.82"}, "bader_charges_e": {"W70": 0.19, "C148": 0.11, "H154": -0.1}, "work_function_eV": 3.11, "dipole_e_Å": 1.59}, {"state": "the products on the surface", "energy_eV": -1.97, "lengths_Å": {"C148–H154": 2.87, "H154–W70": 1.9, "C148–W70": 2.26}, "height_of_its_Hf_above_the_undisturbed_layer's_highest_heavy_atom_Å": 1.7, "bonded_neighbours_Å": {"W70": "H154 1.90, C148 2.26, 10 W at 2.65 to 3.16", "C148": "H153 1.10, H152 1.14, N147 1.50, W70 2.26, W75 2.57", "H154": "W70 1.90, W69 1.99, W65 2.01"}, "bader_charges_e": {"W70": 0.4, "C148": -0.12, "H154": -0.47}, "work_function_eV": 3.09, "dipole_e_Å": 1.6}], "positions_Å": {"the reaction's top": "W70 4.62 7.63 12.63; W74 7.34 6.01 12.55; W79 7.16 8.75 12.80; Hf118 7.23 9.40 16.60; C119 9.89 10.18 17.96; N120 9.09 9.13 17.36; C121 9.74 7.84 17.56; H122 10.91 10.21 17.53; H123 10.00 10.01 19.04; H124 9.44 11.16 17.82; H125 9.97 7.69 18.62; H126 9.10 7.01 17.25; H127 10.68 7.78 17.01; C128 5.96 12.04 17.95; N129 6.75 11.32 16.98; C130 7.67 12.17 16.26; H131 5.29 11.36 18.48; H132 5.35 12.83 17.48; H133 6.61 12.52 18.69; H134 8.36 11.57 15.65; H135 7.16 12.85 15.56; H136 8.28 12.78 16.95; C137 6.46 7.58 19.05; N138 6.08 8.48 17.98; C139 4.66 8.79 18.04; H140 7.53 7.37 19.02; H141 6.22 8.00 20.03; H142 5.92 6.62 18.97; H143 4.38 9.51 17.26; H144 4.39 9.23 19.01; H145 4.04 7.90 17.90; C146 7.29 6.85 15.29; N147 6.62 8.09 14.88; C148 5.18 7.90 14.94; H149 8.37 6.99 15.25; H150 7.00 5.97 14.66; H151 6.97 6.53 16.30; H152 4.66 8.86 14.98; H153 4.88 7.33 15.82; H154 4.85 6.73 14.19"}}], "not_searched": ["No further reaction was searched, since in the learned potential the precursor reacts freely with the face itself."], "rates": {"celsius": [150, 250, 350], "gas_pressure_Pa": 10, "log10_collisions_with_a_site_per_second": [4.1, 4.1, 4.0], "the_whole_molecule": {"vibrations": "estimated", "entropy_of_adsorption_J_per_mol_K_at_250_C_and_1_bar": -298, "desorption": {"log10_prefactor_per_second_at_250_C": 23.4, "arrhenius_activation_energy_eV_at_250_C": {"r²SCAN+rVV10": 1.3}, "log10_rate_constant_per_second": {"r²SCAN+rVV10": [7.9, 10.9, 12.9], "rev-vdW-DF2": [12.9, "at once", "at once"], "optB88-vdW": [10.6, "at once", "at once"], "spread": [5.0, null, null]}}, "log10_share_of_sites_taken_if_it_did_not_react": {"r²SCAN+rVV10": [-3.8, -6.8, -8.8], "rev-vdW-DF2": [-8.7, -10.8, -12.2], "optB88-vdW": [-6.5, -9.0, -10.7], "spread": [4.9, 4.0, 3.4]}}, "reactions": [{"equation": "Hf(NMe₂)₄ → C₈H₂₃HfN₄* + H*, by C–H scission", "note": "By r²SCAN+rVV10 at 350 °C its H could return within a second, so its rate holds only if that H is carried off.", "vibrations": "estimated", "over_its_transition_state_from_the_bound_molecule": {"log10_prefactor_per_second_at_250_C": 14.1, "arrhenius_activation_energy_eV_at_250_C": {"r²SCAN+rVV10": 0.58, "rev-vdW-DF2": 0.47, "optB88-vdW": 0.44}, "log10_rate_constant_per_second": {"r²SCAN+rVV10": [7.2, 8.5, 9.4], "rev-vdW-DF2": [8.6, 9.6, 10.3], "optB88-vdW": [8.8, 9.8, 10.5], "spread": [1.6, 1.3, 1.1]}}, "log10_reverse_rate_constant_per_second": {"r²SCAN+rVV10": [-3.3, -0.3, 1.8], "rev-vdW-DF2": [-2.4, 0.4, 2.3], "optB88-vdW": [-2.6, 0.3, 2.3], "spread": [0.9, 0.7, 0.5]}, "log10_chance_that_a_colliding_molecule_reacts_before_it_leaves": {"r²SCAN+rVV10": [-0.8, -2.4, -3.5], "rev-vdW-DF2": [-4.3, -5.3, -5.9], "optB88-vdW": [-1.8, -3.2, -4.2], "spread": [3.5, 2.9, 2.4]}, "log10_rate_per_site_per_second": {"r²SCAN+rVV10": [3.4, 1.7, 0.6], "rev-vdW-DF2": [-0.2, -1.2, -1.9], "optB88-vdW": [2.4, 0.9, -0.1], "spread": [3.6, 2.9, 2.5]}}]}}, "run_times": ["annealing of the layer with the learned potential PET-MAD and D3(BJ), 2 runs (117 to 128 atoms): 222 to 245 s each on 16 vCPUs (Intel Xeon).", "search for the precursor's poses on the layer with the learned potential PET-MAD and D3(BJ), 2 runs (154 to 165 atoms): 609 to 626 s each on 16 vCPUs (Intel Xeon).", "search for the precursor's reaction in the layer with the learned potential PET-MAD and D3(BJ), 3 runs (154 to 165 atoms): 1,774 to 2,497 s each on 16 vCPUs (Intel Xeon).", "r²SCAN+rVV10 relaxation of a molecule in the DFT code, with the learned potential PET-MAD choosing the steps (37 atoms): 169 s on 16 vCPUs (AMD EPYC).", "r²SCAN+rVV10 single point of a molecule in the DFT code, with a search for lower electronic states (37 atoms): 47 s on 16 vCPUs (AMD EPYC).", "r²SCAN+rVV10 relaxation, with the learned potential PET-MAD choosing the steps, 12 runs (117 to 165 atoms): 47 to 900 s each on 16 vCPUs (AMD EPYC, Intel Xeon).", "anneals by molecular dynamics, and relaxations with a learned potential, and not DFT, 6 runs (154 to 165 atoms): 125 to 197 s each on one shared H100.", "r²SCAN+rVV10 single point, with a search for lower electronic states, 9 runs (117 to 165 atoms): 764 to 2,814 s each on 16 vCPUs (AMD EPYC, Intel Xeon).", "r²SCAN+rVV10 search for a saddle in the DFT code, with the learned potential PET-MAD choosing the steps, 4 runs (154 to 165 atoms): 310 to 915 s each on 16 vCPUs (AMD EPYC).", "r²SCAN+rVV10 relaxation, with the learned potential PET-MAD choosing the steps (165 atoms): 906 s on 32 vCPUs (Intel Xeon).", "r²SCAN+rVV10 single point, with a search for lower electronic states (165 atoms): 1,567 s on 32 vCPUs (Intel Xeon).", "r²SCAN+rVV10 held relaxation, with the learned potential PET-MAD choosing the steps (165 atoms): 1,154 s on 16 vCPUs (Intel Xeon).", "rev-vdW-DF2 single point, with a search for lower electronic states, 8 runs (117 to 165 atoms): 380 to 1,724 s each on 16 vCPUs (AMD EPYC, Intel Xeon).", "optB88-vdW single point, with a search for lower electronic states, 8 runs (117 to 165 atoms): 488 to 820 s each on 16 vCPUs (AMD EPYC, Intel Xeon).", "rev-vdW-DF2 single point of a molecule in the DFT code, with a search for lower electronic states (37 atoms): 23 s on 16 vCPUs (AMD EPYC).", "optB88-vdW single point of a molecule in the DFT code, with a search for lower electronic states (37 atoms): 24 s on 16 vCPUs (AMD EPYC).", "rev-vdW-DF2 single point, with a search for lower electronic states (165 atoms): 471 s on 32 vCPUs (AMD EPYC).", "optB88-vdW single point, with a search for lower electronic states (165 atoms): 1,179 s on 32 vCPUs (Intel Xeon)."]}